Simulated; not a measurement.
{"formula": "Cs3MnH6", "space_group": "Fm-3m", "property": "band gap", "method": {"name": "HSE06, without phonons or spin–orbit coupling", "program": "dft", "known_error": "In our tests HSE06 and r²SCAN disagreed on which magnets are half-metals, as on Co₂MnSi and Co₂FeSi, and we have no test of one spin's gap against measurement."}, "notes": ["The run keeps the crystal's symmetry, so it could miss a gap that needs orbitals or charges to order.", "HSE06 exaggerates a metal's splitting of the spins, and can make a half-metal of one that really has no such gap, or no moments.", "The remaining notes are on the crystal's structure and ground state.", "r²SCAN can give a metal moments that are too large, or that the real one lacks, and can choose the wrong order."], "structure": {"cell": {"a": 9.29}, "sites": [["Cs", "4a", 0, 0, 0], ["Cs", "8c", 0.25, 0.25, 0.25], ["Mn", "4b", 0.5, 0.5, 0.5], ["H", "24e", 0.3106, 0, 0]], "relaxed_in": "r²SCAN", "starting_structure": "a calculated one from the Alexandria database"}, "values": {"band_gap_eV": 0.0, "gap_of_one_spin_eV": 4.5}, "ground_state": {"method": "r²SCAN", "program": "dft", "energy_above_hull_meV_per_atom": 49, "band_gap_eV": 0.0, "magnetic_order": "ferromagnetic"}, "notes_on_the_results": {"notes": ["It is a half-metal in HSE06: the minority spin has a gap of 4.50 eV, with the Fermi level about 3.8 eV above the gap's lower edge.", "In r²SCAN it is a half-metal too."]}, "run_times": {"this_property": ["HSE06 single point with band energies (10 atoms, 4×4×4 k-mesh, bands at 3 k-points, spin-polarised): 11 s on 16 vCPUs (AMD EPYC).", "PBEsol+U single point, 6 runs (10 atoms, 16 k-points, spin-polarised): 6 to 12 s each on 4 vCPUs (Intel Xeon), summing to 53 s.", "PBEsol+U search for the lowest filling of the orbitals (10 atoms, 16 k-points, spin-polarised, light settings): 16 s on 4 vCPUs (Intel Xeon).", "HSE06 single point (10 atoms, 4×4×4 k-mesh, spin-polarised): 21 s on 16 vCPUs (Intel Xeon).", "Together these used 13 vCPU-minutes."]}}